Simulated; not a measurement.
{"title": "HF turning OH into H₂O, on bare monoclinic HfO₂(001) (after 1 HF)", "sort": "an anion's removal by an acid", "process": "chemical etching, by neutral molecules or atoms in a vacuum, with no ions, light or solvent", "equation": "*Hf + *OH + HF(g) → *Hf–F + H₂O(g)", "notation": "A star marks an atom that is bound to the rest of the solid, a dot a dangling bond, and (g) one molecule or atom in the gas. A cation is written with every halogen that touches it, shared ones included, and without its other anions, so that isn't its valence.", "surface": "bare monoclinic HfO₂(001). The surface had already been through *Hf + *O + HF(g) → *Hf–F + *O–H. Each earlier step gave the lowest such product that a search found, whatever its barrier.", "molecules": ["HF, hydrogen fluoride"], "series": [{"series": "A molecule parts over two of the surface's atoms (the etchant: HF; the proton's relay: none; the earlier steps: 1 × HF on one anion; the atoms to which its halves are drawn: a cation and OH)", "what_changes": "the surface and its site", "here": "bare monoclinic HfO₂(001); Hf and OH"}, {"series": "A molecule parts over two of the surface's atoms (the etchant: HX; the proton's relay: none; the surface: bare monoclinic HfO₂(001); the earlier steps: 1 × HX on one O; the atoms to which its halves are drawn: Hf and OH)", "what_changes": "the halogen X", "here": "F"}], "method": {"slab": "The slab was cut from the bulk crystal, with 4 trilayers, of which the lowest is held. Its back is bare and relaxed. For this record DFT relaxed all but the 24 held atoms of the slab's 98 (Hf₃₂HO₆₄F), in a periodic cell of 10.18 by 10.37 Å at 90° (1.06 nm²) that is 25 Å high.", "dft": "Plane-wave PAW DFT, with a cutoff of 570 eV (around which the plane waves fade out), the Γ point alone, Gaussian smearing of 0.01 eV and a dipole correction. Each gas is one molecule in a box, at the same cutoff. Structures were converged on r²SCAN+rVV10's own forces, to 0.03 eV/Å unless a doubt says otherwise, by our optimiser, in which a learned potential only chooses the next point. Each energy is then a single point with a search for lower electronic states, magnetic ones included. The values in HSE06-D3(BJ), rev-vdW-DF2, RPBE and ωB97M-V are such single points on r²SCAN+rVV10's structures, and not those methods' own minima or saddles. RPBE has no dispersion term, so can put a state that dispersion binds, as it does a large adsorbed molecule, far too high.", "search": "Paths were searched with the potential PET-MAD (PET-MAD-S 1.6, learned from r²SCAN without spin), with D3(BJ) added. From 3 choices of reacting atoms it relaxed 104 poses with the bonds half made, tried to climb from 12 of them to saddles, and drove the bonds from 10 other starts, and found 4 paths, repeats included. The choices were of these sorts: over two bonded atoms; over two atoms that aren't bonded. 4 of the lowest paths were then tried in DFT. The record gives one that runs downhill from the gas if there is one, and otherwise the lowest, preferring those without side reactions. Each saddle has a negative curvature in DFT, and was followed down on both sides. A lower path, or another reaction altogether, may exist. Any barrier between the gas and the path's start wasn't searched for in DFT. Beside those counts, a second search from 31 new starts, with another learned potential, offered DFT two further paths.", "zero_point_terms": "They are harmonic, from the vibrations of 15 atoms at and around the reacting bonds, with all the others held.", "warnings": "The optimiser's points go through the program's interface for dynamics, which can warn of a trajectory's energy whenever the search jumps to an unrelated structure. A real change of electronic state at a given structure shows against its single point, and is then listed as a doubt."}, "known_errors": ["This sort of step hasn't been checked against measurements. Where 17 saddles from the same search were set against experiments, mostly for small molecules on silicon and metals, r²SCAN+rVV10's energy from the gas was off by 0.38 eV on average (70% of their mean size), and too low in 16.", "In a random 44 steps with a whole barrier, a harder search from another seed moved that by a mean 0.04 eV (3%), and lowered no highest saddle by over 0.05 eV, but in two it found only a barrier 0.3 or 0.5 eV (5 or 48%) higher. Of eight with a partial or stray path, it lowered one by 1.05 eV (75% of those barriers' mean). Of 11 with no barrier, it gave a saddle in one. ", "Energies are electronic ones, extrapolated to no smearing, with no zero-point, thermal or entropy terms and no spin–orbit coupling. They hold for this slab and coverage, and the slab's size wasn't varied for this case.", "A surface that earlier steps prepared may not be in its lowest form. "], "doubts": ["Some of these results are doubtful; see the notes after them."], "reacting_bonds": {"mechanism_searched": "The molecule's F goes to Hf. Its H goes to OH, which leaves as H₂O.", "site_and_mechanism": "over two bonded atoms", "bonds_to_form": ["Hf81–F99", "O89–H100"], "bonds_to_break": ["F99–H100"], "bonds_free_to_break_or_stay": ["O89–Hf81", "O89–Hf86"]}, "outcome": "One saddle was found on the path. The step's largest rise is from the path's start to the products apart.", "values": [{"quantity": "barrier", "definition": "The energy of the saddle less that of the path's start.", "eV": {"r²SCAN+rVV10": 0.66, "HSE06-D3(BJ)": 0.69, "rev-vdW-DF2": 0.62, "RPBE": 0.57, "ωB97M-V": 0.74}, "agreement": "The slab's 4 methods with dispersion span 0.12 eV, or 18% of r²SCAN+rVV10's value.", "zero_point_term_to_add_eV": {"r²SCAN+rVV10": -0.08}}, {"quantity": "saddle's energy from the gas", "definition": "The energy of the saddle less that of the reactants apart. It's negative where the saddle lies below the gas's level.", "eV": {"r²SCAN+rVV10": -0.22, "HSE06-D3(BJ)": -0.01, "rev-vdW-DF2": -0.07, "RPBE": 0.36, "ωB97M-V": -0.05}, "agreement": "The slab's 4 methods with dispersion agree on the sign, and span 0.21 eV, or 95% of r²SCAN+rVV10's value. RPBE, without dispersion, has the opposite sign to r²SCAN+rVV10.", "zero_point_term_to_add_eV": {"r²SCAN+rVV10": 0.0}}, {"quantity": "reverse barrier", "definition": "The energy of the saddle less that of the path's end.", "eV": {"r²SCAN+rVV10": 0.65, "HSE06-D3(BJ)": 0.62, "rev-vdW-DF2": 0.63, "RPBE": 0.61, "ωB97M-V": 0.78}, "agreement": "The slab's 4 methods with dispersion span 0.16 eV, or 25% of r²SCAN+rVV10's value.", "zero_point_term_to_add_eV": {"r²SCAN+rVV10": -0.12}}, {"quantity": "largest rise", "definition": "Each method's own largest rise from one state to a later one, between the reactants and the products, among the states that it calculated. In r²SCAN+rVV10 it's from the path's start to the products apart. In r²SCAN+rVV10 its surface after the step lies 1.33 eV above the lowest product found, so a better way to the gas may need up to that much less.", "eV": {"r²SCAN+rVV10": 1.94, "HSE06-D3(BJ)": 1.88, "rev-vdW-DF2": 1.7, "RPBE": 1.05, "ωB97M-V": 1.9}, "agreement": "The slab's 4 methods with dispersion span 0.24 eV, or 12% of r²SCAN+rVV10's value.", "zero_point_term_to_add_eV": {"r²SCAN+rVV10": -0.08}}, {"quantity": "adsorption energy", "definition": "The energy of the path's start less that of the reactants apart. It's negative where the gas binds, before it reacts. Only places near the reacting sites were searched.", "eV": {"HSE06-D3(BJ)": -0.7, "rev-vdW-DF2": -0.68, "RPBE": -0.21, "ωB97M-V": -0.79}, "zero_point_term_to_add_eV": {"r²SCAN+rVV10": 0.08}}, {"quantity": "reaction energy", "definition": "The energy of the products apart less that of the reactants apart. It's negative where the step releases energy. The surface after was relaxed from this path's end, and may not be in its lowest form.", "eV": {"r²SCAN+rVV10": 1.06, "HSE06-D3(BJ)": 1.17, "rev-vdW-DF2": 1.01, "RPBE": 0.8, "ωB97M-V": 1.08}, "agreement": "The slab's 4 methods with dispersion agree on the sign, and span 0.16 eV, or 15% of r²SCAN+rVV10's value. RPBE, without dispersion, has the same sign as r²SCAN+rVV10.", "zero_point_term_to_add_eV": {"r²SCAN+rVV10": 0.0}}, {"quantity": "reaction energy to the lowest product found", "definition": "The same equation's energy, to the lowest product found, which another step's search on this surface had reached, and DFT relaxed again here. No path to that product was calculated. This case's series take this value. Its route or site: over two bonded atoms. In it Hf81 is bonded to O94, O93, O79, O73, O69 and O65; Hf86 is bonded to O94, O91, O73, O78, F99 and O70; F99 is bonded to Hf82 and Hf86. The lowest product also has Hf81–O94 formed, and Hf82–O94 parted, which its energy includes.", "eV": {"r²SCAN+rVV10": -0.26, "HSE06-D3(BJ)": -0.21, "rev-vdW-DF2": -0.23, "RPBE": -0.36, "ωB97M-V": -0.21}, "agreement": "The slab's 4 methods with dispersion agree on the sign, and span 0.05 eV, or 19% of r²SCAN+rVV10's value. RPBE, without dispersion, has the same sign as r²SCAN+rVV10."}, {"quantity": "reaction energy before anything leaves", "definition": "The energy of the path's end less that of the reactants apart.", "eV": {"r²SCAN+rVV10": -0.87, "HSE06-D3(BJ)": -0.64, "rev-vdW-DF2": -0.69, "RPBE": -0.25, "ωB97M-V": -0.82}, "agreement": "The slab's 4 methods with dispersion agree on the sign, and span 0.23 eV, or 26% of r²SCAN+rVV10's value. RPBE, without dispersion, has the same sign as r²SCAN+rVV10.", "zero_point_term_to_add_eV": {"r²SCAN+rVV10": 0.12}}, {"quantity": "desorption energy of what leaves", "definition": "The energy of the products apart less that of the path's end. It includes the surface's relaxation afterwards, and no barrier to it was searched for. In r²SCAN+rVV10 its surface after the step lies 1.33 eV above the lowest product found, so a better way to the gas may need up to that much less.", "eV": {"r²SCAN+rVV10": 1.93, "HSE06-D3(BJ)": 1.81, "rev-vdW-DF2": 1.7, "RPBE": 1.05, "ωB97M-V": 1.9}, "agreement": "The slab's 4 methods with dispersion agree on the sign, and span 0.23 eV, or 12% of r²SCAN+rVV10's value. RPBE, without dispersion, has the same sign as r²SCAN+rVV10.", "zero_point_term_to_add_eV": {"r²SCAN+rVV10": -0.12}}], "rate_constants": {"about": "log₁₀ of rates in s⁻¹ over one saddle at one site, by harmonic transition-state theory. Each takes its method's energies, and r²SCAN+rVV10's quantum vibrations of the atoms that the zero-point terms cover, with those under 50 cm⁻¹ raised to that. The spread is that of the methods with dispersion. It isn't the whole error, since tunnelling, other paths, anharmonic motion and the other atoms' entropy are left out. None is given where a barrier is too low for the theory, or from a molecule that the method binds by under 3kT. They haven't been checked against measurements, and aren't rates of growth or etching.", "tables": [{"of": "From the gas over the saddle. It's for a free site and an ideal gas at 1 Torr, and holds while adsorbed molecules mostly desorb again. None is given where they would mostly fill the site. The products lie above this saddle, so the whole step can be far slower.", "rates": [{"celsius": 250, "log10_per_second": {"r²SCAN+rVV10": 4.8, "HSE06-D3(BJ)": 2.8, "rev-vdW-DF2": 3.3, "RPBE": -0.8, "ωB97M-V": 3.1}, "spread_in_decades": 2.0}, {"celsius": 600, "log10_per_second": {"r²SCAN+rVV10": 3.9, "HSE06-D3(BJ)": 2.7, "rev-vdW-DF2": 3.0, "RPBE": 0.6, "ωB97M-V": 2.9}, "spread_in_decades": 1.2}]}, {"of": "From the path's start over the saddle. The molecule can desorb instead, so this doesn't rank gases by how readily they react. The products lie above this saddle, so the whole step can be far slower.", "rates": [{"celsius": 25, "log10_per_second": {"r²SCAN+rVV10": 2.8, "HSE06-D3(BJ)": 2.3, "rev-vdW-DF2": 3.5, "RPBE": 4.3, "ωB97M-V": 1.3}, "spread_in_decades": 2.2}, {"celsius": 250, "log10_per_second": {"r²SCAN+rVV10": 7.1, "HSE06-D3(BJ)": 6.8, "rev-vdW-DF2": 7.5, "RPBE": null, "ωB97M-V": 6.3}, "spread_in_decades": 1.2}, {"celsius": 600, "log10_per_second": {"r²SCAN+rVV10": 9.4, "HSE06-D3(BJ)": 9.3, "rev-vdW-DF2": 9.7, "RPBE": null, "ωB97M-V": 8.9}, "spread_in_decades": 0.8}]}, {"of": "Backwards from the path's end over the saddle. The molecule can desorb instead, so this doesn't rank gases by how readily they react.", "rates": [{"celsius": 25, "log10_per_second": {"r²SCAN+rVV10": 3.8, "HSE06-D3(BJ)": 4.2, "rev-vdW-DF2": 4.2, "RPBE": 4.4, "ωB97M-V": 1.7}, "spread_in_decades": 2.5}, {"celsius": 250, "log10_per_second": {"r²SCAN+rVV10": 7.8, "HSE06-D3(BJ)": 8.0, "rev-vdW-DF2": 8.0, "RPBE": 8.1, "ωB97M-V": 6.5}, "spread_in_decades": 1.5}, {"celsius": 600, "log10_per_second": {"r²SCAN+rVV10": 9.9, "HSE06-D3(BJ)": 10.0, "rev-vdW-DF2": 10.0, "RPBE": 10.1, "ωB97M-V": 9.1}, "spread_in_decades": 0.9}]}]}, "notes": ["In the potential, 1 of the 4 paths that were found reached the product with no saddle."], "states": {"about": "All of these are r²SCAN+rVV10's, unless a key names another method. An atom's number is its place in the cell, and a bonded neighbour is any atom within about 1.3 times the sum of the covalent radii, which at a saddle can be a mere contact. Energies count from the surface before the step, with any arriving gas far away. An imaginary wavenumber is from DFT's curvature along a direction that the optimiser's model gave, so its size is a lower limit. Stiff vibrations are the harmonic ones above 1300 cm⁻¹, of the atoms around the reacting bonds alone. A slab's gap and edges are those of the whole thin slab at its k-points, surface states and underside included, so they aren't the material's own. Where a molecule has no bound empty level, its LUMO is a state of its box. The dipole is the whole cell's, and is positive where its positive end is on top.", "in_order": [{"state": "the surface before the step", "is": "a minimum", "lengths_Å": {"O89–Hf81": 2.07, "O89–Hf86": 2.19}, "stiff_vibrations_per_cm": [3710], "bonded_neighbours_Å": {"Hf81": "O93 1.99, O79 2.02, O89 2.07, O69 2.12, O73 2.14, O65 2.27", "Hf86": "O94 2.04, O78 2.05, O91 2.10, O73 2.13, O89 2.19, O70 2.23", "O89": "H98 0.97, Hf81 2.07, Hf86 2.19"}, "bader_charges_e": {"Hf81": 2.71, "Hf86": 2.73, "O89": -1.32}, "gap_eV": {"r²SCAN+rVV10": 4.21, "HSE06-D3(BJ)": 5.3}, "band_edges_from_the_vacuum_eV": {"r²SCAN+rVV10": {"highest_filled": -7.58, "lowest_empty": -3.38}, "HSE06-D3(BJ)": {"highest_filled": -8.31, "lowest_empty": -3.01}}, "dipole_e_Å": -0.13}, {"state": "the arriving gas", "is": "a molecule of HF", "lengths_Å": {"F99–H100": 0.92}, "stiff_vibrations_per_cm": [4095], "bonded_neighbours_Å": {"F99": "H100 0.92", "H100": "F99 0.92"}, "bader_charges_e": {"F99": -0.72, "H100": 0.72}, "homo_lumo_gap_eV": {"r²SCAN+rVV10": 9.73, "HSE06-D3(BJ)": 10.74}}, {"state": "the path's start", "is": "a minimum", "lengths_Å": {"Hf81–F99": 2.32, "O89–H100": 2.71, "F99–H100": 1.0, "O89–Hf81": 2.1, "O89–Hf86": 2.15}, "stiff_vibrations_per_cm": [2649, 3854], "bonded_neighbours_Å": {"Hf81": "O93 1.98, O79 2.05, O89 2.10, O69 2.17, O73 2.17, O65 2.31, F99 2.32", "Hf86": "O78 2.05, O94 2.05, O91 2.10, O73 2.13, O89 2.15, O70 2.22", "O89": "H98 0.96, Hf81 2.10, Hf86 2.15", "F99": "H100 1.00, Hf81 2.32", "H100": "F99 1.00"}, "bader_charges_e": {"Hf81": 2.74, "Hf86": 2.73, "O89": -1.3, "F99": -0.78, "H100": 0.76, "sum over the atoms from the gas": -0.02}, "gap_eV": {"r²SCAN+rVV10": 4.22, "HSE06-D3(BJ)": 5.32}, "dipole_e_Å": 0.01}, {"state": "the saddle", "is": "a saddle", "energy_eV": -0.22, "lengths_Å": {"Hf81–F99": 2.15, "O89–H100": 1.23, "F99–H100": 1.15, "O89–Hf81": 2.3, "O89–Hf86": 2.3}, "angles_deg": {"H100–F99–Hf81": 79, "O89–Hf81–F99": 61, "F99–H100–O89": 147, "Hf81–O89–H100": 71, "Hf86–O89–H100": 169}, "imaginary_wavenumber_per_cm": 496, "stiff_vibrations_per_cm": [1359, 1720, 3539], "bonded_neighbours_Å": {"Hf81": "O93 1.98, O79 2.03, O69 2.15, O73 2.15, O89 2.30, O65 2.31, F99 2.15", "Hf86": "O78 2.02, O94 2.05, O91 2.07, O73 2.10, O70 2.26, O89 2.30", "O89": "H98 0.98, H100 1.23, Hf86 2.30, Hf81 2.30", "F99": "H100 1.15, Hf81 2.15", "H100": "F99 1.15, O89 1.23"}, "bader_charges_e": {"Hf81": 2.73, "Hf86": 2.72, "O89": -1.32, "F99": -0.74, "H100": 0.68}, "gap_eV": {"r²SCAN+rVV10": 4.22, "HSE06-D3(BJ)": 5.32}, "dipole_e_Å": -0.23}, {"state": "the path's end", "is": "a minimum", "energy_eV": -0.87, "lengths_Å": {"Hf81–F99": 2.07, "O89–H100": 0.97, "F99–H100": 2.86, "O89–Hf81": 2.34, "O89–Hf86": 2.54}, "stiff_vibrations_per_cm": [1624, 3142, 3748], "bonded_neighbours_Å": {"Hf81": "O93 1.99, O79 2.07, O69 2.12, O73 2.17, O65 2.28, O89 2.34, F99 2.07", "Hf86": "O94 2.00, O78 2.01, O91 2.06, O73 2.11, O70 2.23, O89 2.54", "O89": "H100 0.97, H98 1.00, Hf81 2.34, Hf86 2.54", "F99": "Hf81 2.07, Hf87 2.28", "H100": "O89 0.97"}, "bader_charges_e": {"Hf81": 2.73, "Hf86": 2.69, "O89": -1.27, "F99": -0.78, "H100": 0.64}, "gap_eV": {"r²SCAN+rVV10": 4.24, "HSE06-D3(BJ)": 5.34}, "dipole_e_Å": 0.08, "other_bonds_since_the_reactants": "Hf58–O79 and Hf87–F99 formed"}, {"state": "the surface after the step", "is": "a minimum", "lengths_Å": {"Hf81–F99": 2.03}, "bonded_neighbours_Å": {"Hf81": "O93 1.97, O79 2.07, O69 2.10, O73 2.11, O65 2.30, F99 2.03", "Hf86": "O94 1.98, O78 1.98, O91 2.06, O73 2.08, O70 2.25", "F99": "Hf81 2.03, Hf87 2.26"}, "bader_charges_e": {"Hf81": 2.71, "Hf86": 2.67, "F99": -0.76}, "gap_eV": {"r²SCAN+rVV10": 4.17, "HSE06-D3(BJ)": 5.26}, "band_edges_from_the_vacuum_eV": {"r²SCAN+rVV10": {"highest_filled": -7.81, "lowest_empty": -3.64}, "HSE06-D3(BJ)": {"highest_filled": -8.54, "lowest_empty": -3.28}}, "dipole_e_Å": -0.29, "other_bonds_since_the_reactants": "Hf58–O79 and Hf87–F99 formed"}, {"state": "the leaving gas", "is": "a molecule of H₂O", "lengths_Å": {"O89–H100": 0.96}, "stiff_vibrations_per_cm": [1643, 3812, 3913], "bonded_neighbours_Å": {"O89": "H100 0.96, H98 0.96", "H100": "O89 0.96"}, "bader_charges_e": {"O89": -1.14, "H100": 0.57}, "homo_lumo_gap_eV": {"r²SCAN+rVV10": 7.22, "HSE06-D3(BJ)": 7.97}}]}, "structures": {"about": "Positions in Å of the reacting groups and the atoms that hold them, with the vacuum along +z. The minima and saddles are r²SCAN+rVV10's. The slab is periodic in its plane, so two bonded atoms may be printed a cell apart.", "the path's start": "O65 0.83 3.67 13.17; O69 2.87 1.24 13.31; O70 2.80 6.35 13.36; O73 3.31 3.79 13.75; O78 5.13 6.77 14.29; O79 0.24 1.49 14.24; Hf81 1.94 2.48 14.82; Hf86 3.85 5.37 15.06; Hf87 -1.10 0.29 15.04; O89 2.38 4.14 16.03; O91 5.54 4.23 15.57; O93 2.92 1.16 15.92; O94 2.75 6.87 15.93; H98 1.97 4.38 16.87; F99 0.49 2.44 16.62; H100 -0.10 3.24 16.65", "the saddle": "O65 0.84 3.66 13.19; O69 2.89 1.23 13.29; O70 2.82 6.33 13.35; O73 3.32 3.77 13.82; O78 5.14 6.73 14.30; O79 0.26 1.46 14.25; Hf81 1.95 2.43 14.80; Hf86 3.90 5.34 15.08; Hf87 -1.09 0.27 15.04; O89 2.33 4.16 16.27; O91 5.53 4.18 15.62; O93 3.05 1.18 15.88; O94 2.69 6.77 15.91; H98 1.76 4.94 16.40; F99 0.85 2.48 16.65; H100 1.58 3.35 16.80", "the path's end": "O65 0.77 3.60 13.23; O69 3.00 1.18 13.26; O70 2.84 6.31 13.34; O73 3.23 3.75 13.84; O78 5.17 6.73 14.31; O79 0.48 1.04 13.81; Hf81 1.89 2.27 14.71; Hf86 3.92 5.34 15.04; Hf87 -0.93 0.36 15.07; O89 2.28 3.89 16.34; O91 5.45 4.13 15.69; O93 3.04 1.15 15.88; O94 2.69 6.65 15.93; H98 1.43 4.37 16.57; F99 0.34 1.98 16.04; H100 2.57 3.40 17.12"}, "notes_on_the_results": {"doubts": ["Another proposed path, which might be lower, came to nothing in DFT. It reacted in another way first."]}, "run_times": ["search for the lowest product with the learned potential PET-MAD and D3(BJ) (98 atoms): 337 s on 16 vCPUs (AMD EPYC).", "r²SCAN+rVV10 relaxation, with the learned potential PET-MAD choosing the steps, 7 runs (96 to 100 atoms): 37 to 195 s each on 16 vCPUs (AMD EPYC, Intel Xeon).", "r²SCAN+rVV10 single point, with a search for lower electronic states, 10 runs (96 to 100 atoms): 59 to 254 s each on 16 vCPUs (AMD EPYC, Intel Xeon).", "r²SCAN+rVV10 relaxation of a molecule in the DFT code, with the learned potential PET-MAD choosing the steps, 2 runs (2 to 3 atoms): 11 to 26 s each on 8 vCPUs (AMD EPYC).", "r²SCAN+rVV10 single point of a molecule in the DFT code, with a search for lower electronic states, 2 runs (2 to 3 atoms): 16 to 17 s each on 8 vCPUs (AMD EPYC).", "relaxations with the learned potential PET-MAD and D3(BJ) (98 atoms): 221 s on 8 vCPUs (AMD EPYC).", "search for the step's paths with the learned potential PET-MAD and D3(BJ) (100 atoms): 1,720 s on 16 vCPUs (AMD EPYC).", "starts for a second search with the learned potential PET-MAD and D3(BJ) (100 atoms): 268 s on 8 vCPUs (AMD EPYC).", "searches for saddles and their ends with a learned potential, and not DFT (100 atoms): 108 s on one shared H100.", "single points on a second search's paths with the learned potential PET-MAD and D3(BJ) (100 atoms): 198 s on 4 vCPUs (AMD EPYC).", "r²SCAN+rVV10 search for saddles and their ends in the DFT code, with the learned potential PET-MAD choosing the steps (100 atoms): 3,253 s on 16 vCPUs (AMD EPYC).", "rev-vdW-DF2 single point, with a search for lower electronic states, 2 runs (97 to 98 atoms): 45 to 70 s each on 16 vCPUs (AMD EPYC).", "RPBE single point, with a search for lower electronic states, 2 runs (97 to 98 atoms): 43 to 46 s each on 16 vCPUs (AMD EPYC, Intel Xeon).", "HSE06-D3(BJ) single point, with a search for lower electronic states (97 atoms): 17 s on one H100.", "ωB97M-V single point, with a search for lower electronic states (97 atoms): 52 s on one H100.", "rev-vdW-DF2 single point of a molecule in the DFT code, with a search for lower electronic states, 2 runs (2 to 3 atoms): 9 to 23 s each on 8 vCPUs (AMD EPYC).", "RPBE single point of a molecule in the DFT code, with a search for lower electronic states, 2 runs (2 to 3 atoms): 6 to 7 s each on 8 vCPUs (AMD EPYC).", "HSE06-D3(BJ) single point of a molecule in the DFT code, with a search for lower electronic states, 2 runs (2 to 3 atoms): 11 to 12 s each on 8 vCPUs (AMD EPYC).", "ωB97M-V single point of a molecule in the DFT code, with a search for lower electronic states, 2 runs (2 to 3 atoms): 30 to 34 s each on 8 vCPUs (AMD EPYC).", "HSE06-D3(BJ) single point, with a search for lower electronic states (98 atoms): 18 s on one H200.", "ωB97M-V single point, with a search for lower electronic states (98 atoms): 45 s on one H200.", "rev-vdW-DF2 single points on 4 structures in the DFT code, with a search for lower electronic states (100 atoms): 241 s on 16 vCPUs (AMD EPYC).", "RPBE single points on 4 structures in the DFT code, with a search for lower electronic states (100 atoms): 166 s on 16 vCPUs (AMD EPYC).", "HSE06-D3(BJ) single points on 4 structures in the DFT code, with a search for lower electronic states (100 atoms): 80 s on one H200.", "ωB97M-V single points on 4 structures in the DFT code, with a search for lower electronic states (100 atoms): 145 s on one H200.", "r²SCAN+rVV10 force constants by finite differences in the DFT code, 5 runs (97 to 100 atoms): 635 to 939 s each on 16 vCPUs (AMD EPYC).", "r²SCAN+rVV10 force constants by finite differences in the DFT code, 2 runs (2 to 3 atoms): 25 to 53 s each on 8 vCPUs (AMD EPYC)."]}